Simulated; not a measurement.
{"formula": "Ba2MgIn2As4", "space_group": "C2/m", "property": "effective masses", "method": {"name": "r²SCAN+rVV10 without spin–orbit coupling or phonons, as the bare bands' conductivity masses, averaged over each edge's carriers at 300 K", "program": "The DFT code and BoltzTraP2 26.3.1"}, "notes": ["A carrier's mass is the harmonic mean over directions.", "The distance to the next band is the least at one k-point, among the states within 0.1 eV of the edge.", "Coordinates of k are in the reciprocal axes of the conventional cell."], "caution": "Some of these results are doubtful; see the notes after them.", "structure": {"cell": {"a": 16.433, "b": 4.176, "c": 7.582, "beta": 107.84}, "sites": [["Ba", "4i", 0.1195, 0, 0.5448], ["Mg", "2a", 0, 0, 0], ["In", "4i", 0.335, 0, 0.0027], ["As", "4i", 0.2204, 0, 0.2183], ["As", "4i", 0.4867, 0, 0.2379]], "relaxed_in": "r²SCAN+rVV10", "starting_structure": "a calculated one from the Alexandria database"}, "values": {"electron_mass_mₑ": 0.32, "electron_masses_by_direction_mₑ": {"along b": 0.21, "at 30° from [101]": 0.23, "at 12° from [10−1]": 2.5}, "electron_density_of_states_mass_mₑ": 0.56, "effective_density_of_conduction_states_at_300_K_per_cm3": 1e+19, "conduction_bottom_at": "zone-boundary point k = (1, 0, −0.5)", "distance_to_the_next_conduction_band_eV": 0.53, "hole_mass_mₑ": 0.56, "hole_masses_by_direction_mₑ": {"at 2° from c": 0.2, "along b": 3.6, "at 2° from the normal to the bc plane": 6.6}, "hole_density_of_states_mass_mₑ": 2.6, "effective_density_of_valence_states_at_300_K_per_cm3": 1.1e+20, "valence_top_at": "near k = (0, 0.4, 0)", "distance_to_the_next_valence_band_eV": 1.21}, "ground_state": {"method": "r²SCAN+rVV10", "program": "dft", "energy_above_hull_meV_per_atom": 62, "magnetic_order": "none"}, "notes_on_the_results": {"notes": ["HSE06 puts the valence top at zone-boundary point k = (0.5, 0.5, 0), so the holes' masses may differ from these.", "The gap of these bands, 0.34 eV, is well under HSE06's with spin–orbit coupling, 0.63, so a light band's mass is probably too light.", "The remaining notes are on the crystal's structure and ground state.", "In r²SCAN+rVV10, a gap as narrow as this crystal's is often half the real one, or less."], "on_the_method": {"known_error": "These bands' gap is far from HSE06's, which our tests don't cover, and a light band's mass can then be off by a factor of two or more."}}, "run_times": {"this_property": ["r²SCAN+rVV10 single point with band energies, 5 runs (9 atoms, 96 k-points): from 8 s (bands at 69 k-points) to 21 s (bands at 320 k-points) on 16 vCPUs (AMD EPYC), summing to 86 s.", "BoltzTraP2, band interpolation and Boltzmann transport (9 atoms, 2 bands, 574 irreducible k-points): 6 s on 4 vCPUs (AMD EPYC).", "Together these used 23 vCPU-minutes."]}}